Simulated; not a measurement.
{"material": "amorphous Ti₀.₉Y₀.₁O₁.₉₅ on SiGe₃", "family": "amorphous insulators on silicon, germanium and other cubic channels", "design": {"channel": "SiGe3", "host": "Ti", "guest": "Y", "share": 0.1, "nitrogen": 0}, "what": "one periodic stack of amorphous Ti₀.₉Y₀.₁O₁.₉₅ and SiGe₃(001), with two interfaces", "formula": "Ti37Y4Ge64O96Si24", "method": "A stack is periodic, with two abrupt interfaces on SiGe₃(001), and has no native oxide, interlayer, hydrogen or fixed charge. The insulator has just enough extra anions to take the electrons of the faces' cut bonds. The channel is an unstrained, ordered cell of eight atoms, and not a random alloy. The insulator was melted and quenched between the faces by the learned potential PET-MAD, with every mass set to 25 u, under restraints that keep the channel whole, its back bonds free of anions, the anions apart and the film unpolarised. Then r²SCAN relaxed it for up to about eight steps at one k-point, with the channel's inner planes held, and lined up the two sides by the potentials at their atoms. The insulator's edges are medians over 6 cells of the glass alone, which PET-MAD quenched and r²SCAN relaxed. They are from PBE0 with 1/ε∞ of exact exchange, in one snapshot of PET-MAD's zero-point and 300 K vibrations. The channel's edges are HSE06's at r²SCAN's lattice, with the valence edge raised as spin–orbit coupling raises r²SCAN's. The code is our DFT code, but for the channel's lattice and spin–orbit shift and the glass's ε∞, which are VASP's.", "check_against_measurements": {"summary": "This method failed its check, against internal photoemission from one group on 12 channels and photoemission from seven groups on silicon. Between channels, a change in the insulator's conduction edge over the channel's valence edge was 0.68 eV off (root mean square), where 0.5 was allowed and predicting no change gives 0.70. A change of insulator was 0.69 eV off for electrons, against 0.64, and 0.87 for holes, against 0.92. Without silica, both were about twice as far off as predicting no change. Against internal photoemission, the conduction edges of insulators other than silica lay 0.5 eV too low on silicon, on average, and 0.5 eV too high on germanium. Barriers for holes were 0.7 eV too high on average, and Al₂O₃'s and HfO₂'s on silicon 0.9 to 2.3 eV too high. Nine of the alloy channels weren't compared, SiGe among them. The channel's gap, which the barrier for electrons subtracts, is unchecked, as are the density, the permittivity and the bonds.", "properties": {}}, "caveats": ["The potential feels no long-range field, and it sets where the ions near the interface end up, and so the interface's dipole. Melting eight pairs again in r²SCAN moved their mean barriers by up to 0.7 eV, and the standard errors leave that out.", "A stack has a gap if r²SCAN gives it over 0.3 eV at its one k-point. The others are averaged in, and the mean is unsound if they are the majority.", "By our own rule, a cell is partly crystallised if its cations' strongest Bragg peak is over half a perfect crystal's. Glassy ones have 0.15 to 0.4 of it, and some lie between.", "The hybrid's gaps of these glasses can miss those of real films by about 2 eV either way. Silica's is 9.9 eV against a measured 8.9 (Afanas'ev and Stesmans, 2000)."], "this_stack": {"electron_barrier_ev": 0.889, "hole_barrier_ev": 2.953, "r2scan_gap_at_one_k_point_ev": 1.162}, "mean_of_all_stacks": {"electron_barrier_ev": 0.884, "hole_barrier_ev": 2.958, "percent_with_a_gap": 100.0}, "partly_crystallised": false, "strongest_bragg_peak_of_the_cations": 0.255, "mean_atom_of_the_channel_faces": {"bonds_to_insulator_anions": 2.125, "bonds_to_insulator_cations": 0.0, "bonds_along_the_face": 0.0, "share_with_under_four_bonds": 0.0}, "largest_force_left_ev_angstrom": 0.116, "quench_ps": 13.8, "structure_from_learned_potential": {"lattice_angstrom": [[11.229, 0.0, 0.0], [0.0, 11.229, 0.0], [0.0, 0.0, 30.31]], "sites_fractional": [["Ge", 0.9968, 0.9856, 0.4563], ["Ge", 0.2724, 0.2708, 0.4668], ["Ge", 0.972, 0.4704, 0.4662], ["Ge", 0.2753, 0.7487, 0.4642], ["Ge", 0.4778, 0.9724, 0.4578], ["Ge", 0.7629, 0.2507, 0.4569], ["Ge", 0.4949, 0.4785, 0.4569], ["Ge", 0.7648, 0.7849, 0.461], ["Ge", 0.3662, 0.1228, 0.4174], ["Ge", 0.3791, 0.6196, 0.4138], ["Ge", 0.8764, 0.1162, 0.4116], ["Ge", 0.8684, 0.6215, 0.4207], ["Si", 0.1265, 0.3762, 0.4203], ["Si", 0.1342, 0.8628, 0.4172], ["Si", 0.6277, 0.3663, 0.4122], ["Si", 0.6266, 0.8806, 0.4118], ["Si", 0.2453, 0.9961, 0.3716], ["Si", 0.2464, 0.4969, 0.3719], ["Si", 0.7482, 0.9998, 0.3679], ["Si", 0.7477, 0.4994, 0.3714], ["Ge", 0.0051, 0.2524, 0.3717], ["Ge", 0.9998, 0.7455, 0.3729], ["Ge", 0.4968, 0.2445, 0.3703], ["Ge", 0.5028, 0.7494, 0.3696], ["Ge", 0.1264, 0.1236, 0.3242], ["Ge", 0.3736, 0.3764, 0.3242], ["Ge", 0.1264, 0.6236, 0.3242], ["Ge", 0.3736, 0.8764, 0.3242], ["Ge", 0.6264, 0.1236, 0.3242], ["Ge", 0.8736, 0.3764, 0.3242], ["Ge", 0.6264, 0.6236, 0.3242], ["Ge", 0.8736, 0.8764, 0.3242], ["Ge", 0.0014, 0.9986, 0.2768], ["Ge", 0.2486, 0.2514, 0.2768], ["Ge", 0.0014, 0.4986, 0.2768], ["Ge", 0.2486, 0.7514, 0.2768], ["Ge", 0.5014, 0.9986, 0.2768], ["Ge", 0.7486, 0.2514, 0.2768], ["Ge", 0.5014, 0.4986, 0.2768], ["Ge", 0.7486, 0.7514, 0.2768], ["Ge", 0.3736, 0.1236, 0.2305], ["Ge", 0.3736, 0.6236, 0.2305], ["Ge", 0.8736, 0.1236, 0.2305], ["Ge", 0.8736, 0.6236, 0.2305], ["Si", 0.1264, 0.3764, 0.2305], ["Si", 0.1264, 0.8764, 0.2305], ["Si", 0.6264, 0.3764, 0.2305], ["Si", 0.6264, 0.8764, 0.2305], ["Si", 0.2486, 0.9986, 0.1852], ["Si", 0.2486, 0.4986, 0.1852], ["Si", 0.7486, 0.9986, 0.1852], ["Si", 0.7486, 0.4986, 0.1852], ["Ge", 0.0014, 0.2514, 0.1852], ["Ge", 0.0014, 0.7514, 0.1852], ["Ge", 0.5014, 0.2514, 0.1852], ["Ge", 0.5014, 0.7514, 0.1852], ["Ge", 0.1264, 0.1236, 0.1389], ["Ge", 0.3736, 0.3764, 0.1389], ["Ge", 0.1264, 0.6236, 0.1389], ["Ge", 0.3736, 0.8764, 0.1389], ["Ge", 0.6264, 0.1236, 0.1389], ["Ge", 0.8736, 0.3764, 0.1389], ["Ge", 0.6264, 0.6236, 0.1389], ["Ge", 0.8736, 0.8764, 0.1389], ["Ge", 0.007, 0.9968, 0.0913], ["Ge", 0.2535, 0.2511, 0.0902], ["Ge", 0.0029, 0.4968, 0.0882], ["Ge", 0.2534, 0.7492, 0.0891], ["Ge", 0.4952, 0.007, 0.0879], ["Ge", 0.746, 0.2548, 0.0895], ["Ge", 0.4958, 0.5055, 0.0924], ["Ge", 0.7472, 0.7503, 0.0913], ["Ge", 0.3516, 0.1177, 0.037], ["Ge", 0.3605, 0.6079, 0.0415], ["Ge", 0.8772, 0.1212, 0.0469], ["Ge", 0.8624, 0.6141, 0.0436], ["Si", 0.1388, 0.3794, 0.0411], ["Si", 0.1323, 0.8769, 0.0424], ["Si", 0.617, 0.3859, 0.0456], ["Si", 0.6247, 0.8754, 0.0452], ["Si", 0.2005, 0.9674, 0.9744], ["Si", 0.2376, 0.477, 0.9794], ["Si", 0.7651, 0.9851, 0.0036], ["Si", 0.7224, 0.5098, 0.9959], ["Ge", 0.0302, 0.2213, 0.0006], ["Ge", 0.9701, 0.7674, 0.0025], ["Ge", 0.4617, 0.2947, 0.9995], ["Ge", 0.5188, 0.723, 0.0003], ["O", 0.5347, 0.7287, 0.8606], ["O", 0.071, 0.0796, 0.4937], ["O", 0.7626, 0.4329, 0.9537], ["O", 0.3282, 0.9931, 0.9513], ["Ti", 0.1496, 0.0435, 0.7442], ["Ti", 0.9218, 0.6184, 0.8605], ["Ti", 0.1909, 0.1834, 0.8403], ["Ti", 0.7957, 0.3092, 0.6309], ["O", 0.1167, 0.8662, 0.7427], ["O", 0.1503, 0.0524, 0.5899], ["O", 0.7092, 0.1794, 0.5044], ["Ti", 0.7424, 0.4264, 0.8919], ["O", 0.3833, 0.8587, 0.4783], ["O", 0.9087, 0.4379, 0.6212], ["O", 0.7182, 0.7944, 0.7273], ["O", 0.5777, 0.5233, 0.5038], ["Ti", 0.5807, 0.7045, 0.7388], ["Ti", 0.4166, 0.2835, 0.7733], ["O", 0.8883, 0.8836, 0.4821], ["O", 0.2731, 0.7686, 0.8903], ["O", 0.5516, 0.9068, 0.7707], ["O", 0.5726, 0.3763, 0.7567], ["O", 0.3354, 0.1996, 0.8828], ["O", 0.5348, 0.0155, 0.5092], ["O", 0.8047, 0.998, 0.753], ["Ti", 0.8558, 0.14, 0.7186], ["O", 0.3746, 0.4202, 0.9709], ["O", 0.9912, 0.2532, 0.9438], ["O", 0.0009, 0.0553, 0.7177], ["O", 0.0911, 0.6102, 0.8745], ["Ti", 0.1482, 0.7131, 0.9201], ["O", 0.2478, 0.6688, 0.5114], ["O", 0.9972, 0.5069, 0.522], ["O", 0.2932, 0.3963, 0.7574], ["O", 0.3153, 0.9657, 0.7474], ["O", 0.7645, 0.6076, 0.8867], ["O", 0.5983, 0.5992, 0.6946], ["O", 0.257, 0.2301, 0.5226], ["O", 0.1759, 0.4059, 0.9369], ["O", 0.503, 0.2922, 0.5497], ["O", 0.03, 0.2155, 0.8668], ["O", 0.3187, 0.1693, 0.7962], ["Ti", 0.376, 0.0452, 0.8945], ["O", 0.9558, 0.685, 0.6712], ["O", 0.1133, 0.0906, 0.9715], ["O", 0.5694, 0.9305, 0.6708], ["O", 0.3349, 0.5566, 0.8498], ["Ti", 0.6627, 0.9521, 0.7307], ["O", 0.5272, 0.1435, 0.7682], ["O", 0.4187, 0.4791, 0.5795], ["O", 0.9246, 0.445, 0.8838], ["O", 0.2633, 0.8166, 0.6723], ["O", 0.8678, 0.3555, 0.4756], ["Ti", 0.9721, 0.5178, 0.6714], ["O", 0.9126, 0.0065, 0.9027], ["O", 0.8033, 0.2678, 0.7498], ["O", 0.4591, 0.3521, 0.8247], ["Ti", 0.5104, 0.5573, 0.6474], ["O", 0.1737, 0.0544, 0.8807], ["O", 0.6687, 0.3461, 0.6665], ["O", 0.4388, 0.7643, 0.7154], ["O", 0.6408, 0.6208, 0.9769], ["O", 0.0447, 0.8886, 0.6491], ["Ti", 0.4303, 0.0163, 0.7868], ["O", 0.7496, 0.1573, 0.6062], ["O", 0.3143, 0.7541, 0.7949], ["O", 0.0288, 0.3766, 0.7814], ["Ti", 0.6407, 0.2023, 0.5583], ["Ti", 0.6928, 0.0185, 0.6384], ["Ti", 0.6159, 0.2656, 0.7154], ["O", 0.2101, 0.6215, 0.7369], ["Ti", 0.3378, 0.1608, 0.6668], ["O", 0.6848, 0.1155, 0.6969], ["O", 0.5258, 0.2667, 0.9461], ["O", 0.9225, 0.7834, 0.8618], ["Ti", 0.3335, 0.3256, 0.5661], ["O", 0.4563, 0.2399, 0.6988], ["O", 0.1696, 0.797, 0.5904], ["Ti", 0.3741, 0.7132, 0.8482], ["O", 0.3728, 0.4823, 0.6699], ["O", 0.2147, 0.1547, 0.703], ["O", 0.3145, 0.2493, 0.6163], ["O", 0.211, 0.6152, 0.9631], ["O", 0.9136, 0.0142, 0.5564], ["O", 0.6953, 0.9113, 0.5864], ["O", 0.8889, 0.2286, 0.668], ["O", 0.0814, 0.5873, 0.6079], ["O", 0.8808, 0.4855, 0.718], ["Ti", 0.624, 0.7062, 0.908], ["Ti", 0.0218, 0.7406, 0.6166], ["O", 0.3413, 0.006, 0.6479], ["O", 0.7271, 0.2612, 0.8901], ["Ti", 0.6373, 0.1631, 0.9238], ["Ti", 0.0549, 0.361, 0.898], ["Ti", 0.5385, 0.9437, 0.5635], ["O", 0.7197, 0.8351, 0.9117], ["O", 0.7501, 0.4285, 0.8199], ["Ti", 0.2645, 0.79, 0.7384], ["O", 0.7063, 0.7934, 0.5145], ["Ti", 0.8264, 0.8773, 0.5491], ["Ti", 0.4235, 0.8442, 0.6569], ["O", 0.8133, 0.9541, 0.6647], ["O", 0.5385, 0.0636, 0.8963], ["Y", 0.3816, 0.3904, 0.8906], ["O", 0.6255, 0.5483, 0.6036], ["O", 0.1862, 0.3591, 0.8529], ["O", 0.0089, 0.2736, 0.565], ["O", 0.1088, 0.1037, 0.7956], ["Ti", 0.8784, 0.8495, 0.9132], ["O", 0.1257, 0.8759, 0.9431], ["O", 0.3849, 0.9652, 0.8419], ["O", 0.7093, 0.0727, 0.9667], ["O", 0.201, 0.4322, 0.5663], ["Ti", 0.0373, 0.4339, 0.5731], ["Ti", 0.1891, 0.9264, 0.6261], ["Y", 0.9308, 0.8599, 0.7129], ["O", 0.9717, 0.7193, 0.9445], ["Ti", 0.8838, 0.4176, 0.7738], ["Ti", 0.0422, 0.1149, 0.553], ["O", 0.4971, 0.7595, 0.9446], ["Ti", 0.5925, 0.4613, 0.8129], ["O", 0.3779, 0.3875, 0.478], ["O", 0.8639, 0.8884, 0.9832], ["O", 0.5826, 0.4681, 0.879], ["Ti", 0.2533, 0.4836, 0.7087], ["Y", 0.1597, 0.5177, 0.8079], ["O", 0.4226, 0.8683, 0.5897], ["O", 0.5486, 0.0826, 0.5932], ["Ti", 0.5771, 0.4556, 0.5592], ["O", 0.909, 0.7618, 0.5748], ["O", 0.7099, 0.3496, 0.5712], ["O", 0.4309, 0.6879, 0.6303], ["O", 0.5718, 0.6051, 0.7864], ["O", 0.1131, 0.4456, 0.6819], ["Ti", 0.0378, 0.0988, 0.9105], ["O", 0.9437, 0.5776, 0.8044], ["Y", 0.2728, 0.6231, 0.579]]}, "structure_after_r2scan": {"lattice_angstrom": [[11.229, 0.0, 0.0], [0.0, 11.229, 0.0], [0.0, 0.0, 30.31]], "sites_fractional": [["Ge", 0.9902, 0.9842, 0.4576], ["Ge", 0.2711, 0.2723, 0.4655], ["Ge", 0.9682, 0.4686, 0.4664], ["Ge", 0.2727, 0.7547, 0.4639], ["Ge", 0.4775, 0.9722, 0.4594], ["Ge", 0.7593, 0.2533, 0.458], ["Ge", 0.4896, 0.4794, 0.4583], ["Ge", 0.7642, 0.7815, 0.4611], ["Ge", 0.3679, 0.1227, 0.4183], ["Ge", 0.377, 0.6223, 0.4149], ["Ge", 0.872, 0.1171, 0.413], ["Ge", 0.8681, 0.6204, 0.421], ["Si", 0.1243, 0.3769, 0.4208], ["Si", 0.1309, 0.8668, 0.4181], ["Si", 0.6246, 0.369, 0.4139], ["Si", 0.6264, 0.8806, 0.4133], ["Si", 0.2456, 0.997, 0.3715], ["Si", 0.2466, 0.4975, 0.3718], ["Si", 0.747, 0.9992, 0.368], ["Si", 0.7466, 0.4988, 0.3712], ["Ge", 0.0036, 0.2518, 0.3717], ["Ge", 0.9996, 0.746, 0.3727], ["Ge", 0.4977, 0.245, 0.3703], ["Ge", 0.503, 0.7497, 0.3697], ["Ge", 0.1264, 0.1236, 0.3242], ["Ge", 0.3736, 0.3764, 0.3242], ["Ge", 0.1264, 0.6236, 0.3242], ["Ge", 0.3736, 0.8764, 0.3242], ["Ge", 0.6264, 0.1236, 0.3242], ["Ge", 0.8736, 0.3764, 0.3242], ["Ge", 0.6264, 0.6236, 0.3242], ["Ge", 0.8736, 0.8764, 0.3242], ["Ge", 0.0014, 0.9986, 0.2768], ["Ge", 0.2486, 0.2514, 0.2768], ["Ge", 0.0014, 0.4986, 0.2768], ["Ge", 0.2486, 0.7514, 0.2768], ["Ge", 0.5014, 0.9986, 0.2768], ["Ge", 0.7486, 0.2514, 0.2768], ["Ge", 0.5014, 0.4986, 0.2768], ["Ge", 0.7486, 0.7514, 0.2768], ["Ge", 0.3736, 0.1236, 0.2305], ["Ge", 0.3736, 0.6236, 0.2305], ["Ge", 0.8736, 0.1236, 0.2305], ["Ge", 0.8736, 0.6236, 0.2305], ["Si", 0.1264, 0.3764, 0.2305], ["Si", 0.1264, 0.8764, 0.2305], ["Si", 0.6264, 0.3764, 0.2305], ["Si", 0.6264, 0.8764, 0.2305], ["Si", 0.2486, 0.9986, 0.1852], ["Si", 0.2486, 0.4986, 0.1852], ["Si", 0.7486, 0.9986, 0.1852], ["Si", 0.7486, 0.4986, 0.1852], ["Ge", 0.0014, 0.2514, 0.1852], ["Ge", 0.0014, 0.7514, 0.1852], ["Ge", 0.5014, 0.2514, 0.1852], ["Ge", 0.5014, 0.7514, 0.1852], ["Ge", 0.1264, 0.1236, 0.1389], ["Ge", 0.3736, 0.3764, 0.1389], ["Ge", 0.1264, 0.6236, 0.1389], ["Ge", 0.3736, 0.8764, 0.1389], ["Ge", 0.6264, 0.1236, 0.1389], ["Ge", 0.8736, 0.3764, 0.1389], ["Ge", 0.6264, 0.6236, 0.1389], ["Ge", 0.8736, 0.8764, 0.1389], ["Ge", 0.0056, 0.999, 0.0918], ["Ge", 0.2536, 0.2504, 0.0906], ["Ge", 0.0028, 0.4946, 0.0903], ["Ge", 0.2537, 0.7498, 0.0897], ["Ge", 0.4948, 0.0075, 0.0889], ["Ge", 0.7464, 0.2544, 0.0911], ["Ge", 0.4948, 0.506, 0.0924], ["Ge", 0.7462, 0.749, 0.093], ["Ge", 0.3482, 0.1127, 0.0375], ["Ge", 0.3621, 0.6126, 0.0405], ["Ge", 0.8755, 0.1242, 0.0471], ["Ge", 0.858, 0.6072, 0.0471], ["Si", 0.1371, 0.3795, 0.0425], ["Si", 0.1298, 0.8761, 0.0439], ["Si", 0.6171, 0.3827, 0.0472], ["Si", 0.6243, 0.8748, 0.0472], ["Si", 0.1793, 0.9624, 0.9743], ["Si", 0.2425, 0.4816, 0.9844], ["Si", 0.7664, 0.9818, 0.0067], ["Si", 0.719, 0.5079, 0.9983], ["Ge", 0.0259, 0.2272, 0.0015], ["Ge", 0.9693, 0.7589, 0.0107], ["Ge", 0.4623, 0.2887, 0.0037], ["Ge", 0.5228, 0.7263, 0.0013], ["O", 0.5374, 0.7364, 0.8622], ["O", 0.0604, 0.0734, 0.498], ["O", 0.7591, 0.431, 0.9559], ["O", 0.3092, 0.9792, 0.9519], ["Ti", 0.1456, 0.0391, 0.7465], ["Ti", 0.917, 0.6049, 0.8642], ["Ti", 0.1887, 0.1831, 0.8439], ["Ti", 0.7908, 0.3016, 0.6329], ["O", 0.1097, 0.8571, 0.7469], ["O", 0.1314, 0.0469, 0.5933], ["O", 0.703, 0.1833, 0.506], ["Ti", 0.7427, 0.4145, 0.8946], ["O", 0.3822, 0.8605, 0.4815], ["O", 0.9001, 0.4331, 0.623], ["O", 0.7058, 0.7828, 0.7295], ["O", 0.5691, 0.523, 0.5066], ["Ti", 0.5726, 0.6863, 0.738], ["Ti", 0.4126, 0.2833, 0.779], ["O", 0.8843, 0.8811, 0.4844], ["O", 0.2584, 0.7626, 0.8929], ["O", 0.5523, 0.922, 0.7757], ["O", 0.5616, 0.3635, 0.7565], ["O", 0.3333, 0.1906, 0.8884], ["O", 0.5329, 0.0163, 0.5115], ["O", 0.803, 0.9869, 0.7537], ["Ti", 0.8581, 0.1377, 0.7231], ["O", 0.3791, 0.4169, 0.9764], ["O", 0.993, 0.2674, 0.9453], ["O", 0.9995, 0.0469, 0.7189], ["O", 0.0921, 0.5653, 0.8801], ["Ti", 0.1279, 0.7044, 0.9201], ["O", 0.2401, 0.6758, 0.5114], ["O", 0.989, 0.5075, 0.5229], ["O", 0.2948, 0.3965, 0.7615], ["O", 0.3071, 0.9547, 0.7532], ["O", 0.762, 0.605, 0.8877], ["O", 0.5805, 0.5818, 0.6943], ["O", 0.2525, 0.2269, 0.521], ["O", 0.1886, 0.404, 0.94], ["O", 0.4932, 0.2894, 0.5524], ["O", 0.0338, 0.2333, 0.8682], ["O", 0.3217, 0.1628, 0.8033], ["Ti", 0.3682, 0.0346, 0.8976], ["O", 0.95, 0.6765, 0.6739], ["O", 0.1019, 0.0914, 0.9728], ["O", 0.5586, 0.9279, 0.6735], ["O", 0.351, 0.5585, 0.8594], ["Ti", 0.6588, 0.943, 0.7322], ["O", 0.5051, 0.1473, 0.7614], ["O", 0.408, 0.476, 0.5829], ["O", 0.9151, 0.4383, 0.8849], ["O", 0.2543, 0.8176, 0.6777], ["O", 0.8691, 0.3509, 0.4783], ["Ti", 0.9642, 0.509, 0.6732], ["O", 0.9105, 0.0108, 0.9069], ["O", 0.8495, 0.2564, 0.7606], ["O", 0.4626, 0.3433, 0.83], ["Ti", 0.4895, 0.5492, 0.6459], ["O", 0.1607, 0.058, 0.8835], ["O", 0.6695, 0.3395, 0.6691], ["O", 0.433, 0.7616, 0.7205], ["O", 0.6414, 0.6212, 0.9793], ["O", 0.034, 0.8799, 0.652], ["Ti", 0.4205, 0.0153, 0.7894], ["O", 0.739, 0.1514, 0.6084], ["O", 0.2942, 0.7262, 0.8005], ["O", 0.0456, 0.4068, 0.7871], ["Ti", 0.632, 0.2005, 0.5594], ["Ti", 0.6837, 0.0128, 0.6402], ["Ti", 0.5899, 0.2522, 0.7119], ["O", 0.2073, 0.614, 0.7355], ["Ti", 0.3183, 0.1582, 0.6629], ["O", 0.6829, 0.1122, 0.7016], ["O", 0.5248, 0.2588, 0.9494], ["O", 0.9758, 0.7624, 0.8775], ["Ti", 0.3211, 0.3231, 0.5643], ["O", 0.4532, 0.2288, 0.6832], ["O", 0.1602, 0.7897, 0.5935], ["Ti", 0.3734, 0.7171, 0.8537], ["O", 0.3609, 0.4652, 0.6719], ["O", 0.2164, 0.1545, 0.7085], ["O", 0.2856, 0.2475, 0.6137], ["O", 0.1999, 0.614, 0.9643], ["O", 0.8959, 0.0115, 0.5592], ["O", 0.6822, 0.9085, 0.5872], ["O", 0.8833, 0.2227, 0.6711], ["O", 0.0728, 0.5797, 0.6093], ["O", 0.8781, 0.4775, 0.7214], ["Ti", 0.6326, 0.7125, 0.9084], ["Ti", 0.0116, 0.7319, 0.619], ["O", 0.325, 0.0019, 0.6489], ["O", 0.7231, 0.2509, 0.8933], ["Ti", 0.6317, 0.1523, 0.9264], ["Ti", 0.0711, 0.3841, 0.8973], ["Ti", 0.5261, 0.9455, 0.5658], ["O", 0.7447, 0.8285, 0.9132], ["O", 0.7481, 0.4156, 0.8207], ["Ti", 0.2556, 0.781, 0.7414], ["O", 0.7056, 0.7818, 0.515], ["Ti", 0.8145, 0.8705, 0.5501], ["Ti", 0.4124, 0.8414, 0.6591], ["O", 0.7997, 0.9413, 0.6665], ["O", 0.5303, 0.0508, 0.9009], ["Y", 0.3866, 0.382, 0.8972], ["O", 0.6122, 0.5471, 0.6052], ["O", 0.2043, 0.3595, 0.855], ["O", 0.9968, 0.27, 0.5671], ["O", 0.1089, 0.1055, 0.7971], ["Ti", 0.9029, 0.8507, 0.9214], ["O", 0.0991, 0.8742, 0.943], ["O", 0.3771, 0.9539, 0.8444], ["O", 0.7076, 0.0641, 0.9686], ["O", 0.1907, 0.4316, 0.5636], ["Ti", 0.0275, 0.431, 0.5729], ["Ti", 0.1753, 0.9208, 0.6278], ["Y", 0.9244, 0.8535, 0.7148], ["O", 0.969, 0.7023, 0.9552], ["Ti", 0.8948, 0.4199, 0.7783], ["Ti", 0.024, 0.1096, 0.5553], ["O", 0.5068, 0.7663, 0.9453], ["Ti", 0.594, 0.4517, 0.8148], ["O", 0.3723, 0.3902, 0.481], ["O", 0.8679, 0.8846, 0.9884], ["O", 0.5854, 0.4607, 0.8804], ["Ti", 0.2425, 0.4709, 0.71], ["Y", 0.1946, 0.5273, 0.8107], ["O", 0.4157, 0.8629, 0.5944], ["O", 0.5354, 0.0812, 0.5959], ["Ti", 0.5676, 0.4524, 0.5606], ["O", 0.8965, 0.7589, 0.579], ["O", 0.6999, 0.3461, 0.5737], ["O", 0.4073, 0.6811, 0.6348], ["O", 0.5679, 0.5952, 0.7882], ["O", 0.1031, 0.4321, 0.6835], ["Ti", 0.0276, 0.1156, 0.9118], ["O", 0.9154, 0.5871, 0.8073], ["Y", 0.2609, 0.6198, 0.5769]]}, "definitions": "The barrier for holes is the channel's valence edge less the insulator's, and that for electrons is the insulator's conduction edge less the channel's. By our own rule, the glass's valence edge passes over one filled level for every 20 anions, which in oxides usually puts it 0.2 to 0.7 eV under the highest, and with nitrogen can put it further. Its conduction edge passes over up to as many empty levels that are spread over fewer than ten atoms.", "run_times": ["r²SCAN and HSE06 on the channel's crystal in our DFT code (8 atoms): 227 s on 16 vCPUs (AMD EPYC).", "melt, quench and vibrations of the glass with PET-MAD, 6 runs (106 atoms): 1,101 to 1,842 s each on 4 vCPUs (AMD EPYC, Intel Xeon).", "r²SCAN relaxation of the glass in our DFT code, 6 runs (106 atoms): 194 to 820 s each on 16 vCPUs (Intel Xeon).", "levels of the glass in our DFT code, once with HSE06 and twice with dielectric-dependent PBE0, 6 runs (106 atoms): 251 to 844 s each on 16 vCPUs (AMD EPYC, Intel Xeon).", "melt and quench of the insulator on the channel with PET-MAD, 10 runs (225 atoms): 812 to 1,504 s each on 16 vCPUs (AMD EPYC, Intel Xeon).", "r²SCAN relaxation of the stack in our DFT code, 10 runs (225 atoms): 201 to 910 s each on 16 vCPUs (AMD EPYC, Intel Xeon)."]}